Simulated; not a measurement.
{"film": "amorphous In–Ga oxide (In:Ga = 1:5)", "defect": "one H in an oxygen vacancy", "method": "Plane-wave PAW DFT in VASP 6.6.1, with the potentials In_d, Ga_d_GW, Zn, O and H, at 450 eV, in a periodic amorphous cell of about 72 metal atoms, made self-consistent at the one k-point (¼, ¼, ¼). Each run begins with a rough one in PBEsol, which in a charged cell gives a BRMIX warning, as it starts from neutral atoms. Every run is a single point at a structure that r²SCAN relaxed in our DFT code, in a cell that a learned potential had quenched. A defect's structure is a minimum from a search about one site. It needn't be the lowest there, nor its charge the stable one. The cell has one defect for about 100 O, and a uniform background cancels any charge. Its O are matched to the perfect film's by the least movement, which also names any vacant site, and a distance from the defect is from the nearest of that site and its H. r²SCAN and LAK are meta-GGAs, and HSE06 is a screened hybrid. A shift is a core electron's binding energy, as XPS sees it, less its element's mean in the perfect cell. An initial-state shift has no hole, and is that of the depth of r²SCAN's 1s level, for the metals too. A shift with the hole comes from the cost in total energy of taking an electron from one atom's O 1s, In 3d, Ga 2p or Zn 2p shell and out of the cell, while the valence electrons relax, without spin, and the atoms and the other core electrons are held. That cost less the 1s level's depth is set against its mean over eight O, or two atoms of that metal, drawn at random from the perfect cell, and the difference is added to the initial-state shift. A defect's cell is aligned with the perfect one on the levels of the half of the atoms that lie furthest from the defect. The atoms described are any hydroxyl's O, the nearest metal to any H on metal and, where electrons are trapped, the nearby metal or pair of metals whose spheres gain most s electrons in r²SCAN. Beside an H, those must also match the metals that hold the electrons in our DFT code. If that leaves no O or no metal, the most changed one is added, which is that within 4 Å whose 1s level the defect moves most, up or down. In, Ga and Zn count as bonded to O within 2.65, 2.35 and 2.5 Å, and to H within 2.45, 2.2 and 2.25, and H to O within 1.3.", "film's_making": "The film is modelled by 8 cubic, periodic and stoichiometric cells of 180 atoms, with no surface and no hydrogen of their own. A learned potential cooled each from a melt, at 10 K/ps from 1,900 to 700 K, at no pressure. r²SCAN relaxed the cells to zero pressure, though a cube keeps a shear stress of about 1 GPa, and aged them: it put a vacancy (neutral, and +2) or a proton at each O, or a hydride beside each metal atom, relaxed, undid that and relaxed again, and kept any form that was over 0.04 eV lower with no O–O or metal–metal bond. A wider search can still find lower ones. A sputtered or ALD film isn't made so, and its structure may differ.", "known_errors": "An initial-state shift can have the wrong sign beside a defect: in our first 450 or so defects, r²SCAN's hole added 0.4 to 1.0 eV at a hydroxyl, and took 0.3 to 1.0 eV from a metal with trapped electrons, 0.2 ± 0.1 from a hydride's metal and 0.1 ± 0.2 from an O beside a vacancy. Beside a charged defect that was alone, with no free carriers, the shifts would be roughly 0.2 eV higher for each positive charge and lower for each negative one, which can be 100% of them, and that isn't added. The few drawn atoms leave the zero of the shifts with a hole unsure by about 0.04 eV, or 8% of a shift of 0.5 eV. In five defects' cells, a cutoff of 600 eV or four k-points moved r²SCAN's shifts by at most 0.01 eV, or 2% of their mean size. Between gases, such shifts were within about 5% of those of PySCF with all electrons, though each metal had only two or three gases. No larger cell was tried, and no second code has repeated a film.", "lab_check": "Against hydroxyls' measured O 1s shifts in eight crystalline hydroxides and oxyhydroxides, r²SCAN's were 14% (0.16 eV) off on average, mostly too small, which passes our bar of 25%. LAK's and HSE06's were 12% off. In amorphous InGaZnO₄, ZnGa₂O₄ and ZnAl₂O₄, seven separations of O 1s from a metal's line, less the same in that metal's own oxide, were 92% (0.23 eV) off in r²SCAN, which misses that bar, though the sources themselves scatter by 0.1 to 0.3 eV. The shifts of metal–metal bonds in GaSe and InSe had the right sign and were 33% too small, but are too few for a test. No shift at a vacancy or a hydride was checked.", "series": "XPS shifts: single H atoms in oxygen vacancies in amorphous In–Ga oxide (In:Ga = 1:5)", "cell": {"name": "cell 8, site 93", "atoms_with_no_defect": "In12 Ga60 O108", "side_Å": 12.98, "film's_density_g/cm³": 5.5}, "charge": "−1", "hydrogen_is": "H on metal", "metals_about_the_vacant_site_in_the_perfect_film": "InGa2", "atoms_within_4_Å_of_the_defect_or_described_below,_by_their_numbers_in_this_cell,_xyz_in_Å": "the vacant site: -0.02 -0.68 -0.10; H 179: 0.00 0.00 0.00; Ga 16: -1.21 0.71 0.62; In 2: -0.96 -2.21 0.29; Ga 21: 0.92 -2.30 -1.32; O 148: -2.23 -0.83 1.25; O 157: 0.58 2.56 0.13; O 103: 1.62 0.35 2.24; O 123: 1.67 1.03 -2.01; O 137: -2.07 1.84 -0.56; O 90: -0.94 1.71 2.16; O 113: 2.70 -1.74 -1.07; O 85: 0.15 -2.59 2.31; O 76: 0.71 -1.76 -3.04; Ga 40: 0.69 -0.94 3.07; O 127: -2.62 -1.78 -1.75; Ga 52: 0.54 2.73 1.94; Ga 67: 3.11 0.04 -1.45; Ga 15: -0.81 3.21 -0.97; Ga 17: 2.16 2.54 -1.03; O 107: 3.27 1.25 0.00; O 112: -0.86 0.53 -3.45; In 0: -1.32 -1.60 -3.52; Ga 30: 3.34 0.47 1.70; O 143: 0.79 -4.20 -1.40; O 105: -1.01 -0.44 3.74; O 168: -2.22 -3.92 0.06", "about_this_form": ["Its H is bonded as at charge +1, and metals nearby trap the two further electrons. Except in Ga-rich films with no In, such forms nearly always lie over their site's form at +1 in HSE06, even with the Fermi level at the conduction edge."], "atoms": [{"line": "O 1s of atom 148", "is": "the most changed O within 4 Å", "neighbours_(and_how_many_O_each_metal_has)": "Ga at 1.95 Å (3 O), Ga at 2.00 Å (5 O), In at 2.10 Å (3 O), In at 2.58 Å (5 O)", "from_the_defect_Å": 2.59, "in_the_perfect_film": "Ga at 1.91 Å (4 O), Ga at 1.97 Å (5 O), In at 2.16 Å (5 O)", "moved_from_there_Å": 0.11, "initial-state_shift_in_r²SCAN_eV": 0.06, "of_which_the_change_from_the_perfect_film_eV": 0.28, "shift_with_the_hole_eV": {"r²SCAN": -0.21, "LAK": -0.21, "HSE06": -0.21}}, {"line": "Ga 2p of atom 16", "is": "the nearest metal to an H on metal", "neighbours": "O at 1.85, 1.85 and 1.95 Å; H at 1.54 Å; nearest metal In at 2.95 Å", "from_the_defect_Å": 1.54, "in_the_perfect_film": "O at 1.84, 1.85, 1.87 and 1.91 Å; nearest metal In at 3.04 Å", "moved_from_there_Å": 0.17, "initial-state_shift_in_r²SCAN_eV": -0.22, "of_which_the_change_from_the_perfect_film_eV": -0.22, "shift_with_the_hole_eV": {"r²SCAN": -0.4, "LAK": -0.42, "HSE06": -0.45}}, {"line": "In 3d of atom 2", "is": "a metal with a share of the trapped electrons", "neighbours": "O at 2.10, 2.14 and 2.34 Å; H at 2.43 Å; nearest metal Ga at 2.48 Å", "from_the_defect_Å": 1.84, "in_the_perfect_film": "O at 2.07, 2.13, 2.14, 2.14 and 2.16 Å; nearest metal Ga at 2.93 Å", "moved_from_there_Å": 0.39, "s_electrons_gained_in_r²SCAN": 0.19, "initial-state_shift_in_r²SCAN_eV": 0.41, "of_which_the_change_from_the_perfect_film_eV": 0.18, "shift_with_the_hole_eV": {"r²SCAN": 0.02, "LAK": 0.02, "HSE06": -0.01}}, {"line": "Ga 2p of atom 21", "is": "a metal with a share of the trapped electrons", "neighbours": "O at 1.81, 1.89 and 1.91 Å; nearest metal In at 2.48 Å", "from_the_defect_Å": 2.23, "in_the_perfect_film": "O at 1.80, 1.82, 1.84 and 1.90 Å; nearest metal In at 2.93 Å", "moved_from_there_Å": 0.81, "s_electrons_gained_in_r²SCAN": 0.11, "initial-state_shift_in_r²SCAN_eV": -0.05, "of_which_the_change_from_the_perfect_film_eV": 0.17, "shift_with_the_hole_eV": {"r²SCAN": -0.51, "LAK": -0.61, "HSE06": -0.54}}], "other_atoms_within_4_Å": {"columns": "the atom (and its neighbours), its distance from the defect in Å, its initial-state shift in r²SCAN, and the change in that from the perfect film, in eV", "rows": ["O 157 (Ga3) 2.62 -0.16 -0.17", "O 103 (Ga2) 2.79 -0.21 0.15", "O 123 (InGa2) 2.81 -0.39 0.04", "O 137 (Ga3) 2.83 -0.09 -0.13", "O 90 (Ga3) 2.91 -0.28 -0.11", "O 113 (Ga3) 3.07 0.49 0.16", "O 85 (InGa2) 3.09 0.65 0.21", "O 76 (In2Ga) 3.21 -0.59 -0.14", "Ga 40 (4 O) 3.26 0.17 0.07", "O 127 (InGa2) 3.27 -0.20 0.14", "Ga 52 (4 O) 3.39 0.06 -0.11", "Ga 67 (4 O, was 5 O) 3.43 0.11 0.11", "Ga 15 (5 O) 3.45 0.03 -0.08", "Ga 17 (6 O) 3.49 -0.25 -0.04", "O 107 (Ga3) 3.50 0.09 0.21", "O 112 (In2Ga) 3.59 -0.43 0.03", "In 0 (6 O) 3.77 -0.31 0.00", "Ga 30 (4 O) 3.78 0.25 0.18", "O 143 (Ga3, was InGa2) 3.83 -0.13 -0.01", "O 105 (InGa2) 3.89 0.13 -0.08", "O 168 (InGa2) 3.92 0.47 -0.18"]}, "initial-state_shifts_in_r²SCAN_of_the_cell's_107_O": {"mean_change_from_the_perfect_film_of_the_15_within_4_Å_eV": 0.03, "greatest_eV": {"here": 0.8, "at_the_same_sites_in_the_perfect_film": 0.89}, "number_over_+0.8_eV": {"here": 0, "at_the_same_sites_in_the_perfect_film": 1}}, "rough_addition_to_the_shifts_beside_the_defect_if_it_were_alone,_with_no_background_or_free_carriers,_as_a_point_charge_in_the_film's_calculated_static_permittivity_eV": -0.22, "mean_seconds_for_one_hole_on_16_vCPUs,_with_the_last_two_starting_from_r²SCAN's_orbitals": {"the start in PBEsol": 264, "r²SCAN": 429, "LAK": 512, "HSE06": 2773}, "run_times": ["r²SCAN ground state, with core levels and field gradients, in VASP, 2 runs (180 atoms): 675 to 735 s each on 16 vCPUs (AMD EPYC, Intel Xeon).", "single points with a core hole in r²SCAN, then LAK, then HSE06, in VASP, 4 runs (180 atoms): 3,287 to 4,645 s each on 16 vCPUs (AMD EPYC, Intel Xeon).", "LAK ground state, with core levels and field gradients, in VASP (180 atoms): 839 s on 16 vCPUs (Intel Xeon).", "HSE06 ground state, with core levels and field gradients, in VASP (180 atoms): 3,344 s on 16 vCPUs (AMD EPYC)."]}